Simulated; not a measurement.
{"formula": "SrMgAg4Sn2", "space_group": "R-3m", "property": "plasma frequency and Fermi velocity", "method": {"name": "r²SCAN", "program": "The DFT code and BoltzTraP2 26.3.1", "known_error": "In our tests on 28 metals, its plasma frequencies missed the measured ones by 13% in the median and were mostly too high, most of all in the magnets Fe and FeSn, at 1.7 and 2.6 times the measured."}, "notes": ["BoltzTraP2 interpolated the bands from 319 irreducible k-points. The sums over the Fermi surface are at 300 K, without spin–orbit coupling. The plasma frequency is Drude's, unscreened. All electrons are taken to have one mean free path λ, which isn't calculated. Correlations that make electrons heavier are left out."], "values": {"plasma_frequency_eV": 4.66, "rms_fermi_velocity_1e5_m_per_s": 8.59, "resistivity_times_mean_free_path_1e-16_ohm_m2": 20.1, "lowest_plasma_frequency_eV": 3.27, "highest_plasma_frequency_eV": 5.22, "resistivity_times_mean_free_path_along_best_axis_1e-16_ohm_m2": 16.9, "resistivity_times_mean_free_path_along_worst_axis_1e-16_ohm_m2": 32.8}, "structure": {"cell": {"a": 4.754, "c": 27.508}, "sites": [["Sr", "3a", 0, 0, 0], ["Mg", "3b", 0, 0, 0.5], ["Ag", "6c", 0, 0, 0.1389], ["Ag", "6c", 0, 0, 0.4029], ["Sn", "6c", 0, 0, 0.2475]], "relaxed_in": "r²SCAN", "starting_structure": "a calculated one from the Alexandria database"}, "ground_state": {"method": "r²SCAN", "program": "dft", "energy_above_hull_meV_per_atom": 92, "magnetic_order": "none"}, "notes_on_the_results": {"notes": ["The plasma frequency is 5.22 eV in the ab plane and 3.27 along c, with a root mean square of 4.66. On their own k-mesh, these sums have 0.25 states per eV and atom at the Fermi level.", "The resistivity times λ is 16.9 × 10⁻¹⁶ Ω m² in the ab plane and 32.8 along c, with a harmonic mean of 20.1."]}, "run_times": {"this_property": ["r²SCAN single point with band energies (8 atoms, 256 k-points, bands at 50 k-points): 15 s on 4 vCPUs (AMD EPYC).", "r²SCAN single point with band energies, 4 runs (8 atoms, 256 k-points): from 9 s (bands at 319 k-points) to 15 s (bands at 320 k-points) on 16 vCPUs, summing to 48 s.", "BoltzTraP2, band interpolation and Boltzmann transport, 3 runs (8 atoms, 7 bands): from 10 s (319 irreducible k-points) to 11 s (144 irreducible k-points) on 4 vCPUs (AMD EPYC), summing to 32 s.", "Together these used 16 vCPU-minutes."]}}